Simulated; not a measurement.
{"formula": "WMoS4", "space_group": "P-6m2", "property": "point defect", "of": {"defect": "S on W's site"}, "method": {"name": "DD-RSH-CAM supercell at one k-point, with the atoms held where r²SCAN+rVV10 left them after a search in PBEsol, and corrected for its size", "program": "VASP 6.6.1, with our DFT code for the band gap and the permittivities, and pydefect 0.10.1 for the correction", "known_error": "This sort of defect wasn't checked systematically, but donors' levels deeper than 0.1 eV were 0.4 eV from measured ones on average, and anion vacancies' 0.2 eV."}, "notes": ["Charges from +2 to −2 were calculated, in a supercell of 54 atoms whose images lie 9.5 Å apart. There, at one mean-value k-point, away from Γ, VASP relaxed 15 defect structures with PBEsol, and then, with r²SCAN+rVV10, the best at each charge that the defect held. A relaxation stops, often at its first step in the second functional, once it is predicted to gain under 4 meV more in the first or 8 meV in the second, and that gain is counted. One that runs out of steps may have up to 50 meV left. The size correction (after Kumagai and Oba) uses a static permittivity of 5.6 to 14.1 by axis.", "Only the nearest neighbours are listed, so longer bonds may be left out."], "caution": "The crystal's structure or ground state is in some doubt; see the notes after the results.", "values": {"host_band_gap_eV": 1.42, "stable_charges": [0, -1], "transition_levels": [{"charges": "0/-1", "above_valence_band_eV": 1.01, "below_conduction_band_eV": 0.41}]}, "structure": {"cell": {"a": 3.171, "c": 12.464}, "sites": [["W", "1a", 0, 0, 0], ["Mo", "1d", "1/3", "2/3", 0.5], ["S", "2g", 0, 0, 0.3751], ["S", "2h", "1/3", "2/3", 0.1253]], "relaxed_in": "r²SCAN+rVV10", "starting_structure": "a calculated one from the Alexandria database"}, "ground_state": {"method": "r²SCAN+rVV10", "program": "our DFT code", "energy_above_hull_meV_per_atom": 0, "magnetic_order": "none"}, "notes_on_the_results": {"notes": ["VASP then ran DD-RSH-CAM on four of the defect's structures and on the perfect cell, with the atoms held. Those are the states that were stable in r²SCAN or might become so, and the hybrid hasn't tested any other charge. The valence-band top is the perfect cell's highest level, moved by r²SCAN's step from its k-point to the true top, and the gap of 1.4 eV is DD-RSH-CAM's by our DFT code. These values leave out spin–orbit coupling, which narrows the ground state's gap by 0.02 eV. DD-RSH-CAM's share of exact exchange falls from 100% at short range to 9% at long range, which is the inverse of the crystal's electronic permittivity, and is half way between at 0.3 Å. Where a band edge is made of d levels whose shell isn't full, DD-RSH-CAM's gap can be far too wide: by 1 to 3 eV in the monoxides from MnO to NiO (Liu et al., 2020, J. Phys.: Condens. Matter 32, 015502). In our tests it is 0.7 eV too wide in TiO₂, whose shell is empty, and in LiCoO₂, whose cobalt has no moment, it is 6.5 eV where HSE06 gives 4.2.", "As the Fermi level rises through the gap, the defect's charge goes from 0 to −1. (0/−1) lies 1.01 eV above the valence-band top and 0.41 eV below the conduction-band bottom. No positive state was found to be stable in the gap (though the crossing (+1/0) lies only 0.08 eV inside the valence band).", "Counting from the valence-band top, the study from r²SCAN+rVV10's energies, in HSE06's gap of 1.4 eV, has (0/−1) at 0.92 eV. That puts (0/−1) 0.45 eV below HSE06's conduction-band bottom.", "At a charge of 0, it has 4 S at 2.29 Å and 2 W at 2.60 Å, where W had 6 S at 2.41 Å (of which 2 S are now 3.03 Å away), and lies 0.7 Å off the site. At a charge of −1, with one unpaired electron and 71% of the atoms' spin on two W, it has 4 S at 2.30 Å and 2 W at 2.61 Å, where W had 6 S at 2.41 Å (of which 2 S are now 3.04 Å away), and lies 0.7 Å off the site.", "The remaining notes are on the crystal's structure and ground state.", "The crystal's relaxation began in space group P3m1 with 6 atoms in the primitive cell, and ended within 0.03 Å of the higher symmetry of space group P-6m2.", "At its size, the gap in r²SCAN+rVV10 is typically 20 to 40% too narrow, by our tests, and can be under half the real one."]}, "run_times": {"this_property": ["Our DFT code, r²SCAN DFPT permittivity and Born charges with their ground state (6 atoms, 225 k-points, 4,704-point non-uniform k-mesh for the field's response in a reduced basis): 8.3 min on 16 vCPUs (AMD EPYC).", "Our DFT code, RPA@r²SCAN dielectric matrix at one q-point with its ground state (6 atoms, 9 k-points, 974 empty bands, 150 eV screening cutoff): 15 s on 16 vCPUs (AMD EPYC).", "Our DFT code, DD-RSH-CAM single point, 2 runs (6 atoms, 225 k-points): 38 s each on 16 vCPUs (AMD EPYC).", "Our DFT code, DD-RSH-CAM's screened stand-in single point with band energies (6 atoms, 225 k-points, bands at 1 k-point): 62 s on 16 vCPUs (AMD EPYC).", "Our DFT code, r²SCAN single point, 2 runs (6 atoms): 5 s (98 k-points) and 8 s (432 k-points) on 4 vCPUs (AMD EPYC).", "Our DFT code, r²SCAN single point with band energies, 3 runs (6 atoms, 225 k-points): from 5 s (bands at 17 k-points) to 13 s (bands at 179 k-points) on 4 vCPUs (AMD EPYC), summing to 24 s.", "Our DFT code, HSE06 single point with band energies (6 atoms, 225 k-points, bands at 1 k-point): 37 s on 16 vCPUs (AMD EPYC).", "Our DFT code, HSE06 single point (6 atoms, 225 k-points): 27 s on 16 vCPUs (AMD EPYC).", "Our DFT code, r²SCAN DFPT Γ-point phonons, permittivity and Born charges with their ground state (6 atoms, 225 k-points, 4,704-point non-uniform k-mesh for the field's response in a reduced basis): 7.6 min on 16 vCPUs (AMD EPYC).", "pydefect, finite-size charge corrections, 16 runs: 2 to 4 s each on 4 vCPUs, summing to 47 s.", "Its runs, timed or not, include those on the perfect crystal, and the semilocal search for the defect's structures."]}}